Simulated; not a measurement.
{"formula": "Cs2Zn3SnAs4", "space_group": "C222", "property": "Bader charges", "method": {"name": "r²SCAN+rVV10, with Bader's analysis of the density", "program": "our DFT code", "known_error": "In our tests on over 100 crystals, our DFT code's and VASP's mean charges of an element differed by 0.01 e in the median, and by about 0.3 e at most, in perchlorates, where our DFT code's match a calculation with all the electrons."}, "notes": ["A Bader charge is not an oxidation state: in a salt it's usually smaller, and in an alloy it also counts how the atoms share the space.", "Our own script averages the atoms' charges, and gives any maximum of the density on a bond between two like atoms of a non-metal or metalloid to those atoms.", "The values leave out spin–orbit coupling."], "caution": "The crystal's structure or ground state is in some doubt; see the notes after the results.", "structure": {"cell": {"a": 5.922, "b": 15.197, "c": 5.922}, "sites": [["Cs", "4k", 0.25, 0.25, 0.2525], ["Zn", "2a", 0, 0, 0], ["Zn", "2b", 0, 0.5, 0], ["Zn", "2c", 0.5, 0, 0.5], ["Sn", "2d", 0, 0, 0.5], ["As", "8l", 0.2449, 0.3984, 0.7553]], "relaxed_in": "r²SCAN+rVV10", "starting_structure": "a calculated one, made by putting other elements into a structure from the Materials Project or the Crystallography Open Database and relaxing it with the learned potential PET-OMat"}, "values": {"mean_charges_e": {"Cs": 0.76, "Zn": 0.54, "Sn": 0.75, "As": -0.97}, "mean_basin_volumes_Å3": {"Cs": 35.8, "Zn": 15.2, "Sn": 21.4, "As": 32.0}}, "ground_state": {"method": "r²SCAN+rVV10", "program": "our DFT code", "energy_above_hull_meV_per_atom": 8, "magnetic_order": "none"}, "notes_on_the_results": {"notes": ["The remaining notes are on the crystal's structure and ground state.", "The crystal lies 8 meV per atom above another structure of this formula, one from our own calculations in space group Ibam.", "In r²SCAN+rVV10, a gap as narrow as this crystal's is often half the real one, or less.", "Spin–orbit coupling takes the ground state's density of states at the Fermi level from 0.00 to 0.02 per eV per atom."]}, "run_times": {"this_property": ["Our DFT code, r²SCAN+rVV10 single point with Bader charges (10 atoms, 420 k-points): 23 s on 16 vCPUs (AMD EPYC)."]}}